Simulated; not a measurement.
{"formula": "LaSb2", "space_group": "Cmce", "property": "surface energy and work function", "of": {"face": "(0 0 1)", "termination": "Sb, with La at 0.90 Å beneath it as cut"}, "method": {"name": "r²SCAN+rVV10 on a slab", "program": "dft", "known_error": "In our r²SCAN tests, work functions were 0.2 eV too low on average and up to 0.7 (37 faces of 16 crystals), and five elements' mean surface energies within 21% of measurement; compounds' are untested."}, "notes": ["The surface stress is rough: in our test on one face of a metal, it went from 0.8 to 1.9 N/m with the mesh and the thickness.", "The cut breaks 10.2 La–Sb (3.53 Å) and 5.1 Sb–Sb (2.82 Å) bonds per nm², for the two new faces together.", "The slab is bare and stoichiometric. A learned potential (PET-OMat) chose its cut and starting positions, from which r²SCAN+rVV10 relaxed it. A reconstruction may have been missed, and no other thickness was tried.", "The values leave out spin–orbit coupling."], "structure": {"cell": {"a": 6.328, "b": 6.208, "c": 18.738}, "sites": [["La", "8f", 0, 0.1346, 0.1099], ["Sb", "8e", 0.25, 0.3696, 0.25], ["Sb", "8f", 0, 0.1295, 0.4383]], "relaxed_in": "r²SCAN+rVV10", "starting_structure": "a calculated one from the Materials Project", "slab": {"atoms": 12, "thickness_A": 18.7, "surface_cell": {"a": 4.43, "b": 4.43, "gamma": 91.1}}}, "values": {"surface_energy_J_per_m2": 1.02, "work_function_eV": 4.69, "tensile_surface_stress_averaged_over_directions_N_per_m": 0.0, "outer_atoms_move_out_from_slab_middle_A": {"Sb": -0.22}}, "ground_state": {"method": "r²SCAN+rVV10", "program": "dft", "energy_above_hull_meV_per_atom": 0, "magnetic_order": "none"}, "run_times": {"this_property": ["The learned potential PET-OMat, first guess at the structure, which DFT may not use (12 atoms): 8 s on 4 vCPUs (Intel Xeon).", "The learned potential PET-OMat, screening and relaxations of candidate slabs, 3 runs (at most 112 atoms): from 22 s (1 face) to 6.5 min (14 faces) on 16 vCPUs, summing to 8.2 min.", "r²SCAN+rVV10 relaxation in a fixed cell, 4 runs (cell with vacuum): from 21 s (12 atoms, 81 k-points, 5 steps) to 4.5 min (36 atoms, 18 k-points, 10 steps) on 16 vCPUs (AMD EPYC), summing to 8.8 min.", "r²SCAN+rVV10 single point, 7 runs: from 17 s (12 atoms, 169 k-points, cell with vacuum) to 97 s (36 atoms, 39 k-points, cell with vacuum) on 16 vCPUs (AMD EPYC), summing to 6.1 min.", "Together these used 6.2 vCPU-hours.", "These runs were for 4 cuts of its faces together."]}}